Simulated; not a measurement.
{"formula": "Ag5SbS4", "space_group": "Cmc2_1", "property": "relaxed structure and ground state", "method": {"name": "RPBE", "program": "dft", "in_general": "The crystal is relaxed with density functional theory in a plane-wave PAW code, using RPBE, a GGA functional, with spin. DFT starts from a learned potential's guess (PET-MAD or PET-OMat) where that lies near the starting structure, and from the starting structure too where the guess goes far. A few collinear magnetic orders are tried wherever a moment survives, and the relaxation keeps the starting symmetry unless such an order lowers it. All this is at 0 K, for perfectly ordered crystals, without zero-point energy, spin–orbit coupling, a Hubbard U or long-range dispersion forces."}, "values": {"volume_Å3_per_atom": 25.48, "density_g_per_cm3": 5.14, "formation_energy_eV_per_atom": -0.096, "band_gap_eV": 0.9, "least_direct_gap_eV": 0.93, "magnetic_order": "none"}, "structure": {"cell": {"a": 7.632, "b": 13.173, "c": 10.139}, "sites": [["Ag", "4a", 0, 0.1343, 0], ["Ag", "8b", 0.2189, 0.093, 0.3538], ["Ag", "8b", 0.2018, 0.4125, 0.1706], ["Sb", "4a", 0, 0.3345, 0.514], ["S", "4a", 0, -0.0202, 0.6919], ["S", "4a", 0, 0.4715, 0.9824], ["S", "8b", 0.2431, 0.2924, 0.3661]], "relaxed_in": "RPBE", "starting_structure": "a measured one from the Crystallography Open Database", "before_relaxation": {"space_group": "Cmc2_1", "cell": {"a": 7.833, "b": 12.458, "c": 8.527}, "sites": [["Ag", "4a", 0, 0.1451, 0], ["Ag", "8b", 0.1861, 0.0648, 0.3393], ["Ag", "8b", 0.1856, 0.3769, 0.1554], ["Sb", "4a", 0, 0.3309, 0.5687], ["S", "4a", 0, 0.0276, 0.6461], ["S", "4a", 0, 0.4858, 0.964], ["S", "8b", 0.2294, 0.267, 0.4008]]}}, "measured": ["Measured at an unlisted temperature: a = 7.833 Å, b = 12.458 Å and c = 8.527 Å (Leitl et al., Mineralogical Magazine, 2009; COD 9013429). The relaxed volume is 22.5% larger. In the measured cell, the relaxed fractional coordinates put the farthest atom 0.71 Å from its measured place. One Ag atom's 4 nearest S in the measured crystal lie at a mean of 2.68 Å, and in the relaxed one the same atoms lie at a mean of 2.99 Å. One Sb atom's 3 nearest S in the measured crystal lie at a mean of 2.44 Å, and in the relaxed one the same atoms lie at a mean of 2.49 Å. Either the calculation or the measurement may be at fault, since published coordinates are often much less sure than the cell."], "notes_on_the_results": {"notes": ["Relaxed Ag₅SbS₄: space group Cmc2_1, 20 atoms in the primitive cell, 25.48 Å³ per atom, 5.14 g/cm³", "Neighbours: Ag1 has 3 S (1 at 2.46 and 2 at 2.57 Å) [distorted AgS₃ trigonal plane]. Ag2 and Ag3 have 3 S at 2.53 to 2.69 Å and 3 Ag at 3.08 to 3.34 Å. Sb has 3 S (2 at 2.45 and 1 at 2.58 Å) [SbS₃ trigonal pyramid]. S1 has 5 Ag (1 at 2.46, 2 at 2.53 and 2 at 2.69 Å). S2 has 4 Ag (2 at 2.57 and 2 at 2.65 Å) and 1 Sb at 2.58 Å. S3 has 1 Sb at 2.45 Å and 3 Ag (1 at 2.56, 1 at 2.57 and 1 at 2.64 Å). The shortest Ag–Sb distance is 3.84 Å.", "DFT ends in this structure from a learned potential's guess, which lay near the starting structure.", "Formation energy: −0.096 eV per atom, from fcc Ag (space group Fm-3m), rhombohedral Sb (space group R-3m) and orthorhombic S₈ (space group Fddd).", "Magnetism: no moments survive from a start with parallel spins.", "Band gap (RPBE): 0.90 eV, indirect, from a point near k = (0, 0.31, 0) to Γ. At their nearest, the two edges' k-points lie 0.15 Å⁻¹ apart. The least direct gap is 0.93 eV, at a point near k = (0, 0.13, 0). Here k is in the reciprocal axes of the conventional cell."]}, "run_times": {"this_calculation": ["RPBE single point, 3 runs (20 atoms): from 36 s (3×3×3 k-mesh, spin-polarised) to 74 s (128 k-points) on 4 vCPUs (Intel Xeon), summing to 2.9 min.", "RPBE relaxation, 2 runs (20 atoms, 48 k-points): 11 s (2 steps) and 22 s (9 steps) on 16 vCPUs (AMD EPYC).", "RPBE single point with band energies, 2 runs (20 atoms, 48 k-points): 14 s (bands at 29 k-points) and 45 s (bands at 67 k-points) on 16 vCPUs (AMD EPYC).", "RPBE single point with band energies (20 atoms, 48 k-points, bands at 11 k-points): 62 s on 4 vCPUs (Intel Xeon).", "Together these used 40 vCPU-minutes."]}}